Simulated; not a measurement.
{"formula": "Sr8Rh3TiO16", "space_group": "I-42m", "property": "electric field gradients and quadrupole couplings", "method": {"name": "r²SCAN", "program": "dft", "known_error": "In our tests on 74 crystals, none a known magnet or with a U, 83 quadrupole couplings lay typically 10% from the measured ones, but small ones can be far off, and in four salts with nearly degenerate d orbitals Fe's Mössbauer splittings were mostly 1.6 to 3 times too large."}, "notes": ["The gradients are for atoms at rest. Vzz is the tensor's principal value of largest size. A coupling is the size of eQVzz/h, for the isotope's tabulated quadrupole moment Q (Stone, IAEA, INDC(NDS)-0833, 2021). A site's number counts its element's sites in the structure's order.", "The remaining notes are on the crystal's structure and ground state.", "Without a U, r²SCAN can turn an insulating oxide or halide with moments into a metal.", "r²SCAN can give a metal moments that are too large, or that the real one lacks, and can choose the wrong order."], "caution": "Some of these results are doubtful; see the notes after them.", "structure": {"cell": {"a": 5.485, "c": 25.431}, "sites": [["Sr", "4e", 0, 0, 0.1761], ["Sr", "4e", 0, 0, 0.3243], ["Sr", "8h", 0, 0.5, 0.072], ["Rh", "2a", 0, 0, 0], ["Rh", "4d", 0, 0.5, 0.25], ["Ti", "2b", 0, 0, 0.5], ["O", "4e", 0, 0, 0.0792], ["O", "4e", 0, 0, 0.4215], ["O", "8h", 0, 0.5, 0.1691], ["O", "8i", 0.2057, 0.2057, 0.25], ["O", "8i", 0.2475, 0.2475, 0.5]], "relaxed_in": "r²SCAN", "starting_structure": "a guess, made by putting other elements into another crystal's structure, and relaxing or resizing it with learned potentials"}, "values": {"sites": {"Sr1": {"Vzz_1e21_V_per_m2": 6.0, "asymmetry": 0.87, "isotope": "87Sr", "quadrupole_coupling_size_MHz": 44.2, "highest_NQR_line_MHz": 6.89}, "Sr2": {"Vzz_1e21_V_per_m2": -7.13, "asymmetry": 0.82, "isotope": "87Sr", "quadrupole_coupling_size_MHz": 52.6, "highest_NQR_line_MHz": 8.26}, "Sr3": {"Vzz_1e21_V_per_m2": -2.84, "asymmetry": 0.6, "isotope": "87Sr", "quadrupole_coupling_size_MHz": 20.9, "highest_NQR_line_MHz": 3.38}, "Rh1": {"Vzz_1e21_V_per_m2": -15.1, "asymmetry": 0.31}, "Rh2": {"Vzz_1e21_V_per_m2": 3.45, "asymmetry": 0.11}, "Ti": {"Vzz_1e21_V_per_m2": 1.61, "asymmetry": 0.0, "Vzz_axis": "at right angles to c (towards a neighbouring O)", "isotope": "49Ti", "quadrupole_coupling_size_MHz": 9.59, "highest_NQR_line_MHz": 2.06}, "O1": {"Vzz_1e21_V_per_m2": 7.63, "asymmetry": 0.55, "isotope": "17O", "quadrupole_coupling_size_MHz": 4.72, "highest_NQR_line_MHz": 1.35}, "O2": {"Vzz_1e21_V_per_m2": 1.16, "asymmetry": 0.52, "isotope": "17O", "quadrupole_coupling_size_MHz": 0.719, "highest_NQR_line_MHz": 0.206}, "O3": {"Vzz_1e21_V_per_m2": 8.91, "asymmetry": 0.01, "isotope": "17O", "quadrupole_coupling_size_MHz": 5.52, "highest_NQR_line_MHz": 1.66}, "O4": {"Vzz_1e21_V_per_m2": 12.6, "asymmetry": 0.18, "isotope": "17O", "quadrupole_coupling_size_MHz": 7.77, "highest_NQR_line_MHz": 2.32}, "O5": {"Vzz_1e21_V_per_m2": 8.31, "asymmetry": 0.13, "isotope": "17O", "quadrupole_coupling_size_MHz": 5.15, "highest_NQR_line_MHz": 1.54}}}, "ground_state": {"method": "r²SCAN", "program": "dft", "energy_above_hull_meV_per_atom": 0, "magnetic_order": "ferromagnetic", "kind_of_order_is_decided_in_this_method": false}, "notes_on_the_results": {"notes": ["At Sr1, Sr2, Sr3, Rh1, Rh2, O1, O2, O3, O4 and O5, a coarser mesh of k-points may change the gradient by up to a quarter, or by 0.04 × 10²¹ V/m² where it is small.", "The gradients are those of the magnetic state, whose order, uneven filling of the orbitals or slight distortion can give a site a gradient or an asymmetry that the structure's symmetry forbids. Where it makes a site's atoms differ, the largest is given. Vzz runs from +5.79 to +6.00 at Sr1, from +1.07 to +1.16 at O2 and from +7.53 to +8.31 at O5. An NQR line leaves out the hyperfine field of that order, which would split it.", "Where the asymmetry is near 1, Vzz's sign and axis say little.", "The remaining notes are on the crystal's structure and ground state.", "The magnetic order is undecided, since the lowest states are too close to rank with confidence.", "A distortion to a lower symmetry strains the crystal by up to 0.3% and shifts atoms by up to 0.02 Å, which is averaged out in the structure that is given.", "The ground state leaves out spin–orbit coupling, which is strong on Rh, and can change or remove the moments, and with them the order and any gap."]}, "run_times": {"this_property": ["r²SCAN single point with electric field gradients, 2 runs (28 atoms, spin-polarised): 2.0 min (128 k-points) and 3.2 min (297 k-points) on 16 vCPUs (Intel Xeon)."]}}